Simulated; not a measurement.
{"formula": "LiBaF3", "space_group": "Pm-3m", "property": "relaxed structure and ground state", "method": {"name": "r²SCAN", "program": "dft", "in_general": "The crystal is relaxed with density functional theory in a plane-wave PAW code, using r²SCAN, a meta-GGA functional, with spin. DFT starts from a learned potential's guess (PET-MAD or PET-OMat) where that lies near the starting structure, and from the starting structure too where the guess goes far. A few collinear magnetic orders are tried wherever a moment survives, and the relaxation keeps the starting symmetry unless such an order lowers it. All this is at 0 K, for perfectly ordered crystals, without zero-point energy, spin–orbit coupling, a Hubbard U or long-range dispersion forces."}, "values": {"volume_Å3_per_atom": 12.62, "density_g_per_cm3": 5.29, "formation_energy_eV_per_atom": -3.796, "cohesive_energy_eV_per_atom": 5.05, "band_gap_eV": 7.4, "least_direct_gap_eV": 7.4, "magnetic_order": "none"}, "structure": {"cell": {"a": 3.982}, "sites": [["Li", "1a", 0, 0, 0], ["Ba", "1b", 0.5, 0.5, 0.5], ["F", "3d", 0.5, 0, 0]], "relaxed_in": "r²SCAN", "starting_structure": "a calculated one from the Materials Project", "before_relaxation": {"space_group": "Pm-3m", "cell": {"a": 3.989}, "sites": [["Li", "1a", 0, 0, 0], ["Ba", "1b", 0.5, 0.5, 0.5], ["F", "3d", 0.5, 0, 0]]}}, "notes_on_the_results": {"notes": ["Relaxed LiBaF₃: space group Pm-3m, 5 atoms in the primitive cell, 12.62 Å³ per atom, 5.29 g/cm³", "Neighbours: Li has 6 F at 1.99 Å [LiF₆ octahedron]. Ba has 12 F at 2.82 Å [BaF₁₂ cuboctahedron]. F has 2 Li at 1.99 Å (180° apart) and 4 Ba at 2.82 Å. The shortest Li–Ba distance is 3.45 Å, Li–Li 3.98 Å and Ba–Ba 3.98 Å.", "Formation energy: −3.796 eV per atom, from bcc Li (space group Im-3m), bcc Ba (space group Im-3m) and F₂ molecules.", "Magnetism: no moments survive from a start with parallel spins.", "Band gap (r²SCAN): 7.40 eV, direct, at Γ."]}, "run_times": {"this_calculation": ["r²SCAN single point, 2 runs (5 atoms): 3 s (128 k-points, spin-polarised) and 3 s (686 k-points) on 4 vCPUs (AMD EPYC).", "r²SCAN relaxation (5 atoms, 128 k-points, 5 steps): 3 s on 4 vCPUs (AMD EPYC).", "r²SCAN single point with band energies, 2 runs (5 atoms, 128 k-points): 3 s (bands at 44 k-points) and 3 s (bands at 2 k-points) on 4 vCPUs (AMD EPYC).", "Together these used 60 vCPU-seconds."]}}